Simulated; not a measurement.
{"formula": "Sm2Co15Ga2", "space_group": "R-3m", "property": "orbital make-up of the electronic states", "method": {"name": "r²SCAN, with Löwdin's projections of the states", "program": "our DFT code", "known_error": "In our tests on 61 crystals, our DFT code and VASP agreed within 0.05 eV on a centre and 1 point on a share nine times in ten, but another choice of orbitals often changes a share by 10 to 60% of itself, and typically moves a centre by 0.1 eV, or by 0.3 for an early metal's d and 0.7 for a metal's p."}, "notes": ["Our DFT code projects the states on free atoms' orbitals, made orthogonal by Löwdin's method, and our own script averages over energy, so counts and shares are approximate.", "A shell's centre is the mean energy of the middle 80% of its filled states, over all its element's atoms, and its marks are the means around their 10% and 90% points. Its count includes its share of the bonds, so a formally empty shell has one too.", "Energies are from the Fermi level, and states are counted down to −12 eV, or −17 for Sm 5d, Ga 4s and Ga 4p. A shell may have gaps between its marks, so its centre is a mean and needn't be a level. Weight in a distant band can pull a mark far out, and the centre too.", "Densities of states are of both spins, and are converged to about 5%, except beside narrow peaks and in dips. Those at the Fermi level are averaged over about 0.1 eV, so beside a steep edge they take in its tail.", "The rest of the states lies in shells that aren't named, such as most elements' outer s, or in no orbital, as between the atoms. Most metals' empty p shells aren't projected on, so their neighbours' counts and shares take in part of that weight.", "The d shell of Sm is wide enough to take in part of the neighbours' states, so its weight in the filled states and at the Fermi level can be too high.", "The remaining notes are on the crystal's structure and ground state.", "Sm is calculated as trivalent, with its 4f electrons held in the core, so their moment and levels are left out. Its PAW file is pslibrary's, regenerated with an added f projector that was set by agreement with VASP.", "r²SCAN puts the magnetic metals Cr, Fe and Co too low in energy beside many of their compounds, so one that has been made can seem unstable, most of all where that element is among its competing phases.", "r²SCAN can give a metal moments that are too large, or that the real one lacks, and can choose the wrong order."], "structure": {"cell": {"a": 8.376, "c": 12.246}, "sites": [["Sm", "6c", 0, 0, 0.3516], ["Co", "9d", 0.5, 0, 0.5], ["Co", "18f", 0.2847, 0, 0], ["Co", "18h", 0.1655, 0.8345, 0.4834], ["Ga", "6c", 0, 0, 0.1051]], "relaxed_in": "r²SCAN", "starting_structure": "a calculated one from the Materials Project"}, "values": {"filled_shells": {"Sm 5d": {"electrons_per_atom": 2.5, "centre_eV": -2.7, "lower_mark_eV": -5.3, "upper_mark_eV": -0.6}, "Co 3d": {"electrons_per_atom": 7.8, "centre_eV": -2.64, "lower_mark_eV": -4.5, "upper_mark_eV": -0.8}, "Ga 4s": {"electrons_per_atom": 1.3, "centre_eV": -7.5, "lower_mark_eV": -10.1, "upper_mark_eV": -1.8}, "Ga 4p": {"electrons_per_atom": 2.6, "centre_eV": -4.41, "lower_mark_eV": -7.4, "upper_mark_eV": -1.1}}, "states_at_the_fermi_level_per_eV_per_atom": 0.65, "mean_states_per_eV_per_atom_in_ranges_from_the_fermi_level": {"−1.5 to 0 eV": 0.93, "−0.3 to 0 eV": 0.78, "0 to 0.3 eV": 0.66, "0 to 1.5 eV": 1.01}, "shares_at_the_fermi_level_percent": {"Co 3d": 79, "Sm 5d": 6, "Ga 4p": 4, "Ga 4s": 1, "the rest": 10}, "states_at_the_fermi_level_per_eV_per_atom_of_its_element": {"Sm 5d": 0.35, "Co 3d": 0.65, "Ga 4s": 0.041, "Ga 4p": 0.27}}, "ground_state": {"method": "r²SCAN", "program": "our DFT code", "energy_above_hull_meV_per_atom": 83, "magnetic_order_without_4f_moments": "ferromagnetic"}, "notes_on_the_results": {"notes": ["Within 1.5 eV of the Fermi level the density of states, per eV and atom and averaged over about 0.1 eV, is highest (1.56) at +0.80 eV. It stays above half of that from +0.28 to +1.38 eV. Within 1.5 eV of the Fermi level it is lowest (0.60) at +0.10 eV."]}, "run_times": {"this_property": ["Our DFT code, r²SCAN single point with density of states (19 atoms, 6×6×6 k-mesh, 11×11×11 k-mesh for the density of states, spin-polarised): 2.1 min on 16 vCPUs (AMD EPYC)."]}}